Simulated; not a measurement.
{"formula": "Pt3Au7", "space_group": "C2/m", "property": "Bader charges", "method": {"name": "r²SCAN, with Bader's analysis of the density", "program": "our DFT code", "known_error": "In our tests on over 100 crystals, our DFT code's and VASP's mean charges of an element differed by 0.01 e in the median, and by about 0.3 e at most, in perchlorates, where our DFT code's match a calculation with all the electrons."}, "notes": ["A Bader charge is not an oxidation state: in a salt it's usually smaller, and in an alloy it also counts how the atoms share the space.", "Our own script averages the atoms' charges, and gives any maximum of the density on a bond between two like atoms of a non-metal or metalloid to those atoms.", "Electrons between the atoms, as in an electride, count as an atom's unless the density has a maximum there.", "The values leave out spin–orbit coupling."], "structure": {"cell": {"a": 14.594, "b": 4.108, "c": 5.736, "beta": 102.46}, "sites": [["Pt", "2a", 0, 0, 0], ["Pt", "4i", 0.2006, 0, 0.5978], ["Au", "2c", 0, 0, 0.5], ["Au", "4i", 0.2001, 0, 0.1017], ["Au", "4i", 0.3987, 0, 0.6988], ["Au", "4i", 0.4001, 0, 0.1996]], "relaxed_in": "r²SCAN", "starting_structure": "a calculated one from the Alexandria database"}, "values": {"mean_charges_e": {"Pt": -0.09, "Au": 0.04}, "mean_basin_volumes_Å3": {"Pt": 17.1, "Au": 16.7}}, "ground_state": {"method": "r²SCAN", "program": "our DFT code", "energy_above_hull_meV_per_atom": 36, "magnetic_order": "none"}, "run_times": {"this_property": ["Our DFT code, r²SCAN single point with Bader charges (10 atoms, 576 k-points): 29 s on 16 vCPUs (Intel Xeon)."]}}